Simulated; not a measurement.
{"formula": "TiRhP", "space_group": "Pnma", "property": "optical response and colour of a metal", "method": {"name": "r²SCAN", "program": "dft", "known_error": "In our tests on 21 metals, its reflectance near 633 nm missed the measured one by 4 percentage points in the median, but by 19 to 28 in copper, TiN and AuAl₂, and in an earlier test by 38 in VN."}, "notes": ["The spectrum is that of independent particles, without local fields or spin–orbit coupling. The free electrons' damping isn't calculated, but taken as 0.1 eV. The transitions between bands are smeared by 0.1 eV, and their lifetimes, which would smooth peaks and dips, are left out.", "A reflectance is a flat surface's at normal incidence, and the colour is that of its mirror reflection in daylight. They and ε are means over polarisations. The film is free-standing and has that mean ε, and the sunlight is AM1.5G. The sphere is far smaller than the wavelength, and a value for a range is a mean over photon energy."], "caution": "Some of these results are doubtful; see the notes after them.", "structure": {"cell": {"a": 6.232, "b": 3.674, "c": 7.164}, "sites": [["Ti", "4c", 0.0287, 0.25, 0.1756], ["Rh", "4c", 0.1455, 0.25, 0.5645], ["P", "4c", 0.255, 0.25, 0.8762]], "relaxed_in": "r²SCAN", "starting_structure": "a calculated one, made by putting other elements into a structure from the Materials Project or the Crystallography Open Database and relaxing it with the learned potential PET-OMat"}, "values": {"unscreened_plasma_energy_of_free_electrons_eV": null, "polarisation_of_plasmon_and_onset": "none, as they are those of the mean ε", "lowest_plasmon_eV": null, "interband_onset_eV": null, "reflectance_percent": {"450 nm": 53, "550 nm": 53, "633 nm": 53, "650 nm": 54}, "permittivity_at_633_nm": {"ε1": 6.3, "ε2": 25}, "interband_ε2": {"0.5 eV": 40, "0.75 eV": 29, "1 eV": 32, "1.25 eV": 38, "1.5 eV": 38, "2 eV": 25, "3 eV": 18, "5 eV": 9.1}, "colour_CIELAB": {"L*": 78, "a*": -1, "b*": 1, "C*": 1}, "sunlight_absorbed_by_an_opaque_piece_percent": 44, "daylight_through_a_10_nm_film_percent": 18, "width_of_hyperbolic_range_eV": 0.0, "absorption_of_a_small_sphere_in_water_um2_per_um3": {"400 to 700 nm": 12, "700 to 1350 nm": 3.1}, "mean_interband_ε2_from_800_to_2500_nm": 35}, "ground_state": {"method": "r²SCAN", "program": "dft", "energy_above_hull_meV_per_atom": 0, "magnetic_order": "none"}, "notes_on_the_results": {"notes": ["In this method it is a semimetal, whose few free carriers depend on how the Fermi level is smeared. Their plasma energy comes out about 1.2 eV (1.3 along a, 1.2 along b and 1.2 along c), which is too rough to count as a value, and the plasmon gets none either.", "Up to 8 eV, the mean ε₂ of the transitions between bands has a local peak of 41 at 1.4 eV. It is already over 1 at 0.3 eV, the lowest energy that is looked at, so no onset is given.", "At 633 nm, by axis, ε is 6.7 + 16i along a, −0.64 + 21i along b and 13 + 38i along c. Depending on the polarisation, it reflects 45% along a, 55% along b and 60% along c, a contrast of 15 points.", "The absorption of a small sphere of it in water has no strong, clear peak between 0.5 and 5 eV, but rises to 53 μm² per μm³ by 5 eV. The sphere's plasmon needs ε₁ near −3.5 and a small ε₂.", "From 3.14 eV to 5.31 eV, ε₁ is negative for one polarisation and positive for another, and that is the widest of several such stretches. But to count as hyperbolic it has to be larger in size than ε₂ in both, and no such range is 0.05 eV wide. Within that stretch it comes nearest at 4.28 eV, where ε is −0.54 + 10i along a, 2.6 + 11i along b and −3.8 + 12i along c.", "The remaining notes are on the crystal's structure and ground state.", "The ground state's bands, in r²SCAN, touch or overlap only slightly, and that functional can close a real gap."]}, "run_times": {"this_property": ["r²SCAN single point with independent-particle optics (12 atoms, 360 k-points, 180-point k-mesh for the optics, 161 bands, k·p interpolation between the k-points): 1.8 min on 4 vCPUs (AMD EPYC)."]}}